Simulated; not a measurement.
{"formula": "Mn3Fe3Ge2", "space_group": "P-6m2", "property": "Bader charges", "method": {"name": "r²SCAN, with Bader's analysis of the density", "program": "our DFT code", "known_error": "In our tests on over 100 crystals, our DFT code's and VASP's mean charges of an element differed by 0.01 e in the median, and by about 0.3 e at most, in perchlorates, where our DFT code's match a calculation with all the electrons."}, "notes": ["Sites are numbered by element in the order of the structure's list, and are given only where an element's atoms differ by 0.05 e or more.", "A range is over the atoms of one site, which the magnetic order or its distortion makes unlike.", "A Bader charge is not an oxidation state: in a salt it's usually smaller, and in an alloy it also counts how the atoms share the space.", "Our own script averages the atoms' charges, and gives any maximum of the density on a bond between two like atoms of a non-metal or metalloid to those atoms.", "Electrons between the atoms, as in an electride, count as an atom's unless the density has a maximum there.", "The remaining notes are on the crystal's structure and ground state.", "r²SCAN puts the magnetic metals Cr, Fe and Co too low in energy beside many of their compounds, so one that has been made can seem unstable, most of all where that element is among its competing phases.", "A non-collinear magnetic order, of which none was calculated, may be lower.", "r²SCAN can give a metal moments that are too large, or that the real one lacks, and can choose the wrong order.", "r²SCAN's large moments on Mn made several metals' volumes over 5% too large in our tests."], "caution": "The crystal's structure or ground state is in some doubt; see the notes after the results.", "values": {"mean_charges_e": {"Mn": 0.35, "Fe": 0.09, "Ge": -0.67}, "charges_of_unlike_sites_e": {"Mn": {"from": 0.31, "to": 0.43}}, "mean_basin_volumes_Å3": {"Mn": 11.6, "Fe": 12.1, "Ge": 16.5}}, "structure": {"cell": {"a": 5.259, "c": 4.348}, "sites": [["Mn", "3j", 0.5005, 0.4995, 0], ["Fe", "3k", 0.8279, 0.1721, 0.5], ["Ge", "1a", 0, 0, 0], ["Ge", "1d", "1/3", "2/3", 0.5]], "relaxed_in": "r²SCAN", "starting_structure": "a calculated one from the Alexandria database"}, "ground_state": {"method": "r²SCAN", "program": "our DFT code", "energy_above_hull_meV_per_atom": 96, "magnetic_order": "ferrimagnetic"}, "notes_on_the_results": {"notes": ["The remaining notes are on the crystal's structure and ground state.", "In its magnetic order, a distortion shifts atoms by up to 0.03 Å, which is averaged out in the structure that is given."]}, "run_times": {"this_property": ["Our DFT code, r²SCAN single point with Bader charges (8 atoms, 864 k-points, spin-polarised): 65 s on 16 vCPUs (AMD EPYC)."]}}